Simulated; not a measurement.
{"property": "formation energy and charge levels of a defect in a 2D semiconductor or insulator", "host": "monolayer PtSe₂ (1T)", "formula": "PtSe2", "defect": "Ni on a site of Pt", "symbol": "Ni_Pt", "series": ["Atoms on a site of Pt, in monolayer PtSe₂, with what is put in changing", "Monolayers with Ni on the site of a cation, with the host changing"], "method": "Plane-wave PAW DFT in our DFT code, on a free-standing monolayer that repeats only in its plane, with no symmetry and no vibrations. r²SCAN+rVV10 made 66 rough relaxations in a cell of 36 sites at one k-point, from different sites, remade bonds, random moves and net spins, and from the lowest neutral shapes among 120 relaxations in the learned potential PET-MAD and in another. r²SCAN+rVV10 relaxed the lowest few at each charge in the main cell of 75 sites at Γ, and HSE06, which has no dispersion here, relaxed the lowest few of those, and each charge's shape at the next. r²SCAN+rVV10 also tried HSE06's lowest. rev-vdW-DF2 relaxed only r²SCAN+rVV10's lowest, or failing that HSE06's. Each of these three functionals has its own lattice, which is held. Forces were brought under 0.025 eV/Å. The charges from −2 to +2 were tried. The screened hybrid is a single point on HSE06's structure. It is r²SCAN with a share of exact exchange that follows the sheet's calculated screening, from 6% at short range to 100% at long range. Spin–orbit coupling is only in the values that name it, which are single points with any moment along the normal. Each listed charge's lowest state in the main cell was tested by our DFT code's search for lower electronic states. A charged cell is corrected to a lone defect by our own form of the dielectric-slab correction (after Komsa and others, Phys. Rev. X 4, 031044), with r²SCAN+rVV10's static polarisabilities and the far atoms' potentials.", "lab_check_and_known_error": "This kind missed its lab check for levels, sites and ionisation energies, and passed it for the type of doping. The levels were measured by tunnelling in Mo and W dichalcogenides on substrates, while these sheets are free, and are themselves uncertain by 0.1 to 0.35 eV. With spin–orbit shifts added, HSE06's one-electron levels missed 21 measured depths by 0.30 eV on average (14% of the gap, against a mark of 10%), mostly by being shallower, and ordered 87% of clearly different pairs rightly. Its charge transition levels missed 12 by 0.29 eV (15%), the screened hybrid's by 0.27 (14%), and both ordered only 55% rightly. HSE06 had the measured type of doping in 24 of 26 cases, and the site, shape or spin in 10 of 14, some of them measured on thicker crystals, and two hosts' ionisation energies missed by 3% on average. Before doubtful measurements were set aside those were 25 of 29, 10 of 15 and, for three hosts, 6%. No formation energy was checked against a measurement. In r²SCAN+rVV10, and mostly in Mo and W dichalcogenides, a cell about twice as large moved formation energies and levels by 0.02 eV on average (under 1% of the mean energy or gap), though a shallow carrier's can move by 0.2. In that functional VASP repeated 49 formation energies to 0.02 eV on average (0.7% of their mean size), and 99 levels to under 0.01 eV (0.3% of the gap). In 59 cases from across this kind, a search with three times the starts found an HSE06 state that was over 0.1 eV lower (4% of a typical gap) at 10 of 195 charges, by up to 0.85 eV, though at none in a Mo or W dichalcogenide.", "definitions": "A defect counts as named while its guests stay near their sites and no other atom leaves its own by most of a bond. Other defects of the same atoms, such as swaps, weren't searched in full. Charge transition levels are thermodynamic, between the lowest shapes and spins found at each charge, and include the weakly screened energy of charging a sheet in vacuum. Of the band gaps, only the screened hybrid's and G₀W₀'s have that energy too, so a level just beyond another method's edge (a negative depth) can be inside a free sheet's gap. The screened hybrid's depths can be a few tenths of an eV too large, as its gap is mostly wider than G₀W₀'s and lacks spin–orbit coupling. A substrate or a dielectric would narrow the gap, and make donors and acceptors shallower. A carrier spreads over the cell if its mean weight on the outer half of the atoms is over 60% of that on all. A charge that is only such a carrier isn't counted, and a method that doesn't hold a charge has no value for its levels. A defect that is positive at mid-gap acts as a donor, and one that is negative as an acceptor, while a neutral one may still be a deep trap. There two charges are given where a level lies within 0.1 eV, and a neutral defect's spread carrier counts as given up. The screening length is 2π times the in-plane polarisability. One-electron levels are Kohn–Sham eigenvalues above that method's valence band, aligned by the far atoms with no charge correction. They're among the ten bands on either side of the last filled one, less those that spread over the cell. Without spin or spin–orbit coupling each holds two electrons. HSE06's solid reservoirs have r²SCAN+rVV10's cells, which are scaled to its own minimum unless they hold layers, chains or molecules. In a limit that is rich in one of the host's elements, the monolayer sets the other's, and no further compound is considered. A method in which the monolayer is unstable against its elements has no such limits. Heights count from the bent sheet, and nearest atoms are in Å from the defect's middle, with z along the normal. Moments are Hirshfeld's. A small v is a vacancy.", "notes": ["HSE06 suits metals poorly, so its formation energies that rest on metallic Pt are less sure, though the levels don't rest on that. In HSE06, r²SCAN+rVV10 and rev-vdW-DF2 that metal has a cohesion of about 4.9, 6.1 and 5.9 eV an atom.", "The functionals differ over magnetic metals, and HSE06 suits them least, so formation energies from metallic Ni are less sure, though the levels don't rest on that. In HSE06, r²SCAN+rVV10 and rev-vdW-DF2 that metal has 0.9, 0.7 and 0.6 μB, and a cohesion of 3.4, 4.8 and 4.9 eV an atom.", "At the charge +2, r²SCAN+rVV10 didn't hold a further hole at the defect.", "At the charge +1, r²SCAN+rVV10 didn't hold a further hole at the defect."], "host_values": {"lattice_constants_Å": {"HSE06": [3.692], "r²SCAN+rVV10": [3.684], "rev-vdW-DF2": [3.719]}, "bonds_in_HSE06_Å": {"Pt–Se": [2.5]}, "band_gap_eV": {"HSE06": 1.98, "screened hybrid": 2.47, "r²SCAN+rVV10": 1.57, "rev-vdW-DF2": 1.3, "r²SCAN+rVV10 with spin–orbit coupling": 1.4, "G₀W₀ from r²SCAN, on HSE06's structure": 2.35}, "valence_band_from_the_vacuum_eV": {"HSE06": -6.13, "screened hybrid": -6.44, "r²SCAN+rVV10": -5.95, "rev-vdW-DF2": -5.86, "r²SCAN+rVV10 with spin–orbit coupling": -5.75}, "static_screening_length_in_r²SCAN+rVV10_Å": 45.9, "formation_energy_eV_per_formula_unit": {"HSE06": -1.55, "r²SCAN+rVV10": -1.06, "rev-vdW-DF2": -0.88}}, "formation_energy_when_neutral_eV": {"from fcc Ni and fcc Pt": {"HSE06": 0.91, "r²SCAN+rVV10": 0.53, "rev-vdW-DF2": 0.49}, "on the two limits": "They are lower bounds, since a guest's own compounds with the host's elements may form first, which can raise them by several eV.", "Pt-rich, with Ni from fcc Ni": {"HSE06": 0.91, "r²SCAN+rVV10": 0.53, "rev-vdW-DF2": 0.49}, "Se-rich, with Ni from fcc Ni": {"HSE06": -0.64, "r²SCAN+rVV10": -0.54, "rev-vdW-DF2": -0.38}}, "charge_with_the_Fermi_level_at_mid_gap": {"HSE06": "0", "screened hybrid": "0", "r²SCAN+rVV10": "0", "rev-vdW-DF2": "0"}, "charges_stable_within_the_gap": {"HSE06": [0, -1], "screened hybrid": [0, -1]}, "charge_transition_levels": [{"transition": "(0/-1)", "from_the_vacuum_eV": {"HSE06": -4.82, "screened hybrid": -4.64, "r²SCAN+rVV10": -4.53, "rev-vdW-DF2": -4.45, "r²SCAN+rVV10 with spin–orbit coupling": -4.53}, "above_the_valence_band_eV": {"HSE06": 1.31, "screened hybrid": 1.8, "r²SCAN+rVV10": 1.42, "rev-vdW-DF2": 1.41, "r²SCAN+rVV10 with spin–orbit coupling": 1.22}, "below_the_conduction_band_eV": {"HSE06": 0.67, "screened hybrid": 0.67, "r²SCAN+rVV10": 0.15, "rev-vdW-DF2": -0.11, "r²SCAN+rVV10 with spin–orbit coupling": 0.18}}, {"transition": "(-1/-2)", "from_the_vacuum_eV": {"HSE06": -3.99, "screened hybrid": -3.81, "r²SCAN+rVV10": -3.68, "rev-vdW-DF2": -3.61, "r²SCAN+rVV10 with spin–orbit coupling": -3.68}, "above_the_valence_band_eV": {"HSE06": 2.14, "screened hybrid": 2.63, "r²SCAN+rVV10": 2.27, "rev-vdW-DF2": 2.25, "r²SCAN+rVV10 with spin–orbit coupling": 2.07}, "below_the_conduction_band_eV": {"HSE06": -0.16, "screened hybrid": -0.16, "r²SCAN+rVV10": -0.7, "rev-vdW-DF2": -0.95, "r²SCAN+rVV10 with spin–orbit coupling": -0.68}}], "agreement_of_the_methods": "HSE06, r²SCAN+rVV10 and rev-vdW-DF2 agree on the sign of the formation energy from the elements, and span 0.42 eV, or 46% of the largest. HSE06, screened hybrid, r²SCAN+rVV10 and rev-vdW-DF2 agree on its charge at mid-gap. From the vacuum, the 4 functionals' (0/-1) levels span 0.37 eV, or 19% of HSE06's gap. From the vacuum, the 4 functionals' (-1/-2) levels span 0.38 eV, or 19% of HSE06's gap.", "states": [{"charge": 0, "method": "HSE06", "net_spin_μB": 0, "structure": "One Ni lies on a site of Pt, with 6 Se at 2.40 Å.", "Bader_charges_e": ["Ni +0.48"], "one_electron_levels_in_the_gap_eV": {"HSE06": ["1.74 (×2): empty, 60% on Se, 26% on Ni, 14% on Pt"], "r²SCAN+rVV10 with spin–orbit coupling": ["1.06 (×4): empty"]}, "nearest_atoms": ["Ni 0.00 0.00 0.00", "Se 1.76 -1.02 1.27", "Se 0.00 -2.04 -1.27", "Se 0.00 2.04 1.27", "Se 1.76 1.02 -1.27", "Se -1.76 -1.02 1.27", "Se -1.76 1.02 -1.27", "Pt 1.83 -3.17 0.00", "Pt -3.66 0.00 0.00", "Pt -1.83 3.17 0.00", "Pt 3.66 0.00 0.00", "Pt 1.83 3.17 0.00", "Pt -1.83 -3.17 0.00"], "next_states_found": [{"higher_by_eV": {"HSE06": 0.58}, "net_spin_μB": 2, "structure": "One Ni lies on a site of Pt, with 6 Se at 2.39 (×4), 2.72 and 2.74 Å."}]}, {"charge": -1, "method": "HSE06", "net_spin_μB": 1, "structure": "One Ni lies on a site of Pt, with 6 Se at 2.41 (×4) and 2.63 (×2) Å.", "largest_moments_μB": ["Ni 1.01", "Se 0.10", "Se 0.10", "Se -0.06", "Se -0.06", "Se -0.06", "Se -0.06"], "Bader_charges_e": ["Ni +0.63"], "one_electron_levels_in_the_gap_eV": {"HSE06": ["0.07: up, filled, 90% on Se, 7% on Pt", "0.19: up, filled, 85% on Se, 12% on Pt", "0.52: up, filled, 80% on Se, 11% on Ni, 9% on Pt", "1.55: up, empty, 69% on Se, 18% on Ni, 13% on Pt", "0.27: down, filled, 85% on Se, 12% on Pt"], "r²SCAN+rVV10 with spin–orbit coupling": ["0.15: filled", "0.20: filled", "0.69: filled", "1.18: empty"]}, "charge_correction_eV": 0.76, "nearest_atoms": ["Ni 0.00 0.00 0.00", "Se 0.03 -2.07 -1.24", "Se -0.03 2.07 1.24", "Se -1.80 -1.01 1.24", "Se 1.80 1.01 -1.25", "Se 1.93 -1.11 1.41", "Se -1.93 1.11 -1.41", "Pt 1.83 3.17 0.00", "Pt -1.83 -3.17 0.00", "Pt -1.84 3.18 -0.03", "Pt 1.84 -3.18 0.03", "Pt -3.67 0.01 -0.03", "Pt 3.68 -0.01 0.03"]}, {"charge": -2, "method": "HSE06", "net_spin_μB": 2, "structure": "One Ni lies on a site of Pt, with 6 Se at 2.56 Å.", "largest_moments_μB": ["Ni 1.48", "Se 0.06", "Se 0.06", "Se 0.06", "Se 0.06", "Se 0.06", "Se 0.06"], "Bader_charges_e": ["Ni +0.74"], "one_electron_levels_in_the_gap_eV": {"HSE06": ["0.13: up, filled, 90% on Se, 7% on Pt", "0.29 (×2): up, filled, 83% on Se, 14% on Pt", "0.74 (×2): up, filled, 80% on Se, 11% on Ni, 10% on Pt", "0.20: down, filled, 90% on Se, 7% on Pt", "0.34 (×2): down, filled, 82% on Se, 14% on Pt"], "r²SCAN+rVV10 with spin–orbit coupling": ["0.14 (×2): filled", "0.29: filled", "0.33: filled", "0.87 (×2): filled"]}, "charge_correction_eV": 3.07, "nearest_atoms": ["Ni 0.00 0.00 0.00", "Se 1.89 1.09 -1.33", "Se 0.00 -2.19 -1.33", "Se 0.00 2.19 1.33", "Se -1.89 1.09 -1.33", "Se 1.89 -1.09 1.33", "Se -1.89 -1.10 1.33", "Pt -1.84 3.19 0.00", "Pt -3.68 0.00 0.00", "Pt 3.68 0.00 0.00", "Pt 1.84 -3.19 0.00", "Pt 1.84 3.19 0.00", "Pt -1.84 -3.19 0.00"]}], "lowest_neutral_shapes_of_the_search": [{"method": "r²SCAN+rVV10, roughly, in the small cell", "above_the_lowest_eV": 0.0, "net_spin_μB": 0, "structure": "One Ni lies on a site of Pt, with 6 Se at 2.40 Å."}, {"method": "r²SCAN+rVV10, roughly, in the small cell", "above_the_lowest_eV": 0.8, "net_spin_μB": 2, "structure": "One Ni lies on a site of Pt, with 6 Se at 2.39 (×4) and 2.70 (×2) Å."}], "run_times": ["r²SCAN+rVV10 single point in our DFT code (36 atoms): 16 s on 4 vCPUs (AMD EPYC).", "r²SCAN+rVV10 rough relaxations of the search, up to eight in turn, in our DFT code, 18 runs (36 atoms): 42 to 1,976 s each on 4 vCPUs (AMD EPYC, Intel Xeon).", "relaxations with a learned potential, and not DFT (36 atoms): 6 s on one shared H100.", "relaxations with the learned potential PET-MAD, and not DFT (36 atoms): 65 s on 16 vCPUs (AMD EPYC).", "r²SCAN+rVV10 single point in our DFT code, 5 runs (75 atoms): 33 to 123 s each on 16 vCPUs (AMD EPYC).", "r²SCAN+rVV10 relaxation in our DFT code, 8 runs (75 atoms): 64 to 214 s each on 16 vCPUs (AMD EPYC, Intel Xeon).", "HSE06 single point in our DFT code (75 atoms): 15 s on one H200.", "HSE06 relaxation in our DFT code, 3 runs (75 atoms): 116 to 336 s each on 16 vCPUs (AMD EPYC).", "HSE06 relaxation in our DFT code, 3 runs (75 atoms): 15 to 24 s each on one H200.", "HSE06 search for a lower electronic state in our DFT code, 3 runs (75 atoms): 30 to 37 s each on one H200.", "r²SCAN+rVV10 search for a lower electronic state in our DFT code, 3 runs (75 atoms): 231 to 529 s each on 16 vCPUs (AMD EPYC).", "screened hybrid single point in our DFT code (75 atoms): 23 s on one H200.", "screened hybrid single point with a search for a lower electronic state in our DFT code, 2 runs (75 atoms): 43 to 88 s each on one H200.", "rev-vdW-DF2 single point in our DFT code (75 atoms): 21 s on 16 vCPUs (AMD EPYC).", "rev-vdW-DF2 relaxation with a search for a lower electronic state in our DFT code, 3 runs (75 atoms): 41 to 162 s each on 16 vCPUs (AMD EPYC).", "r²SCAN+rVV10 spin–orbit single point in our DFT code (75 atoms): 12 s on one H100.", "r²SCAN+rVV10 spin–orbit single point with a search for a lower electronic state in our DFT code, 3 runs (75 atoms): 25 to 32 s each on one H200.", "screened hybrid single point with a search for a lower electronic state in our DFT code (75 atoms): 95 s on one H100."]}